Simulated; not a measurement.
{"formula": "V6CrSi", "space_group": "Amm2", "property": "Bader charges", "method": {"name": "r²SCAN, with Bader's analysis of the density", "program": "our DFT code", "known_error": "In our tests on over 100 crystals, our DFT code's and VASP's mean charges of an element differed by 0.01 e in the median, and by about 0.3 e at most, in perchlorates, where our DFT code's match a calculation with all the electrons."}, "notes": ["Sites are numbered by element in the order of the structure's list, and are given only where an element's atoms differ by 0.05 e or more.", "A Bader charge is not an oxidation state: in a salt it's usually smaller, and in an alloy it also counts how the atoms share the space.", "Our own script averages the atoms' charges, and gives any maximum of the density on a bond between two like atoms of a non-metal or metalloid to those atoms.", "Electrons between the atoms, as in an electride, count as an atom's unless the density has a maximum there.", "The remaining notes are on the crystal's structure and ground state.", "r²SCAN puts the magnetic metals Cr, Fe and Co too low in energy beside many of their compounds, so one that has been made can seem unstable, most of all where that element is among its competing phases."], "caution": "The crystal's structure or ground state is in some doubt; see the notes after the results.", "values": {"mean_charges_e": {"V": 0.31, "Cr": -0.46, "Si": -1.4}, "charges_of_unlike_sites_e": {"V1": 0.24, "V2": 0.11, "V3": 0.37, "V4": 0.38}, "mean_basin_volumes_Å3": {"V": 11.8, "Cr": 13.8, "Si": 17.4}}, "structure": {"cell": {"a": 4.16, "b": 5.871, "c": 8.35}, "sites": [["V", "2a", 0, 0, 0], ["V", "2b", 0.5, 0, 0.2591], ["V", "4d", 0, 0.2389, 0.2589], ["V", "4e", 0.5, 0.2445, 0.5095], ["Cr", "2a", 0, 0, 0.5193], ["Si", "2b", 0.5, 0, 0.7632]], "relaxed_in": "r²SCAN", "starting_structure": "a calculated one from the Alexandria database"}, "ground_state": {"method": "r²SCAN", "program": "our DFT code", "energy_above_hull_meV_per_atom": 63, "magnetic_order": "none"}, "notes_on_the_results": {"notes": ["The remaining notes are on the crystal's structure and ground state.", "Another structure of this formula, one from Alexandria in space group Pm-3, lies 39 meV per atom below the crystal."]}, "run_times": {"this_property": ["Our DFT code, r²SCAN single point with Bader charges (8 atoms, 864 k-points): 60 s on 4 vCPUs (Intel Xeon)."]}}